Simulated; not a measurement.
{"formula": "Sr2YGaTe5", "space_group": "Cmc2_1", "property": "surface energy and band edges", "of": {"face": "(1 0 0)", "termination": "half a plane of Sr2YGaTe5, with Sr2YGaTe5 at 2.18 Å beneath it as cut"}, "method": {"name": "r²SCAN+rVV10 on a slab", "program": "dft", "known_error": "In our r²SCAN tests on ten faces, ionisation energies were 0.8 eV too low on average and up to 1.7 (MgO and ZnO), and seven faces' affinities 0.4 eV off on average and up to 1.2; the surface energy is untested."}, "notes": ["The cut leaves half of one plane on each side, and a face that ends in a whole plane can have very different values.", "The cut breaks 8.8 Sr–Te (3.30 to 3.56 Å), 2.9 Y–Te (3.02 to 3.12 Å) and 1.5 Ga–Te (2.68 Å) bonds per nm², for the two new faces together.", "The slab is bare and stoichiometric. A learned potential (PET-OMat) chose its cut and starting positions, from which r²SCAN+rVV10 relaxed it, with its middle held. A reconstruction may have been missed.", "The remaining notes are on the crystal's structure and ground state.", "Without spin–orbit coupling, a narrow gap in r²SCAN+rVV10 of a compound of Sb, Te, Hg or Tl can be too wide as well as too narrow.", "With spin–orbit coupling a gap in r²SCAN+rVV10 is usually too narrow, so it needn't be nearer the real one than the gap without."], "caution": "Some of these results are doubtful; see the notes after them.", "structure": {"cell": {"a": 4.355, "b": 19.865, "c": 13.715}, "sites": [["Sr", "4a", 0, 0.1194, 0], ["Sr", "4a", 0, 0.1249, 0.3582], ["Y", "4a", 0, 0.2048, 0.6582], ["Ga", "4a", 0, 0.4404, 0.2521], ["Te", "4a", 0, 0.0438, 0.6399], ["Te", "4a", 0, 0.2937, 0.0055], ["Te", "4a", 0, 0.3134, 0.319], ["Te", "4a", 0, 0.3555, 0.6774], ["Te", "4a", 0, 0.4981, 0.9167]], "relaxed_in": "r²SCAN+rVV10", "starting_structure": "a calculated one from the Alexandria database", "slab": {"atoms": 144, "thickness_A": 17.4, "surface_cell": {"a": 13.72, "b": 19.86, "gamma": 90.0}}}, "values": {"surface_energy_J_per_m2": 0.72, "ionisation_energy_eV": 4.85, "electron_affinity_eV": 3.99, "gap_at_face_eV": 0.86, "tensile_surface_stress_averaged_over_directions_N_per_m": 0.2, "outer_atoms_move_out_from_slab_middle_A": {"Sr": -0.24, "Y": -0.4, "Ga": -0.39, "Te": {"least": 0.07, "greatest": 0.43}}}, "ground_state": {"method": "r²SCAN+rVV10", "program": "dft", "energy_above_hull_meV_per_atom": 9, "magnetic_order": "none"}, "notes_on_the_results": {"notes": ["Relaxing moves Te atoms by up to 1.0 Å, so the values are of a face that has rearranged, and may no longer end as it was cut.", "HSE06 wasn't run on this slab, and so gives no band edges, but it gives the crystal a gap of 1.24 eV.", "The values leave out spin–orbit coupling, which takes the crystal's gap from 0.86 to 0.62 eV, and can move both band edges.", "Another cut of this face gives 0.78 J/m²."]}, "run_times": {"this_property": ["The learned potential PET-OMat, first guess at the structure, which DFT may not use (18 atoms): 12 s on 4 vCPUs (AMD EPYC).", "The learned potential PET-OMat, screening and relaxations of candidate slabs, 4 runs (at most 128 atoms): from 56 s (1 face) to 8.2 min (15 faces) on 16 vCPUs (AMD EPYC), summing to 14 min.", "r²SCAN+rVV10 relaxation in a fixed cell, 8 runs (cell with vacuum): from 42 s (36 atoms, 12 k-points, 4 steps) to 17 min (144 atoms, 4 k-points, 8 steps) on 16 vCPUs, summing to 49 min.", "r²SCAN+rVV10 single point, 25 runs: from 16 s (36 atoms, 8 k-points, cell with vacuum) to 8.5 min (144 atoms, 6 k-points, cell with vacuum) on 16 vCPUs, summing to 57 min.", "r²SCAN+rVV10 single point (108 atoms, 28 k-points, cell with vacuum): 22 min on 32 vCPUs (Intel Xeon).", "r²SCAN+rVV10 single point with band energies, 5 runs: from 14 s (18 atoms, 60 k-points, bands at 1 k-point) to 18 min (144 atoms, 6 k-points, bands at 9 k-points, cell with vacuum) on 16 vCPUs, summing to 40 min.", "r²SCAN+rVV10 single point with band energies (18 atoms, 24 k-points, bands at 1 k-point): 29 s on 4 vCPUs (Intel Xeon).", "HSE06 single point with band energies (18 atoms, 24 k-points, bands at 2 k-points): 77 s on 32 vCPUs (Intel Xeon).", "HSE06 single point, 2 runs (36 atoms, 8 k-points, cell with vacuum): 2.6 to 3.1 min each on 16 vCPUs (AMD EPYC).", "Together these used 57 vCPU-hours.", "These runs were for 8 cuts of its faces together."]}}